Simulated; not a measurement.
{"title": "HCl breaking the Si–O back bond of (*O)₂SiF(OH), on α-quartz SiO₂(0001) with 9.7 geminal silanols per nm²", "sort": "cleavage of a back bond", "process": "chemical etching, by neutral molecules or atoms in a vacuum, with no ions, light or solvent", "equation": "(*O)₂SiF(OH) + HCl(g) → (*O)SiClF(OH) + *OH", "notation": "A star marks an atom that is bound to the rest of the solid, a dot a dangling bond, and (g) one molecule or atom in the gas.", "surface": "α-quartz SiO₂(0001) with 9.7 geminal silanols per nm². On the reacting Si atom, F took the place of OH.", "molecules": ["HCl, hydrogen chloride"], "series": [{"series": "A molecule breaks one of a surface atom's bonds (the proton's relay: none; the surface: α-quartz SiO₂(0001) with 9.7 geminal silanols per nm²; the site: 1; the bond: to *O (a back bond); the atom's end groups: F(OH); the atom's bonds to the solid: 2)", "what_changes": "the etchant", "here": "HCl"}, {"series": "A molecule breaks one of a surface atom's bonds (the etchant: HCl; the proton's relay: none; the surface: α-quartz SiO₂(0001) with 9.7 geminal silanols per nm²; the site: 1; the bond: to *O (a back bond); the atom's bonds to the solid: 2)", "what_changes": "the atom's end groups", "here": "F(OH)"}, {"series": "A molecule breaks one of a surface atom's bonds (the etchant: HCl; the proton's relay: none; the atom's end groups: F(OH); the atom's bonds to the solid: 2; the kind of bond: one to the solid)", "what_changes": "the surface and its site", "here": "α-quartz SiO₂(0001) with 9.7 geminal silanols per nm²; site 1; (*O)₂SiF(OH); bond to *O (a back bond)"}], "method": {"slab": "The slab was cut from the bulk crystal, with five planes of Si. Its lowest layers are held at the bulk's places, and their cut bonds are capped with OH. Its top was annealed with the learned potential PET-MAD-S 1.6, and r²SCAN+rVV10 then chose among several forms. For this record DFT relaxed all but the 56 held atoms of the slab's 146 (Si₃₅H₂₇O₈₃F), in a periodic cell of 12.88 by 12.88 Å at 120° (1.44 nm²) that is 25 Å high.", "dft": "Plane-wave PAW DFT, with a cutoff of 570 eV (around which the plane waves fade out), the Γ point alone, Gaussian smearing of 0.01 eV and a dipole correction. Each gas is one molecule in a box, at the same cutoff. Structures were converged on r²SCAN+rVV10's own forces, to 0.03 eV/Å unless a doubt says otherwise, by our optimiser, in which a learned potential only chooses the next point. Each energy is then a single point with a search for lower electronic states, magnetic ones included. The values in HSE06-D3(BJ), rev-vdW-DF2, RPBE and ωB97M-V are such single points on r²SCAN+rVV10's structures, and not those methods' own minima or saddles. RPBE has no dispersion term, so can put a state that dispersion binds, as it does a large adsorbed molecule, far too high. The values on a finer k-mesh are single points on the same structures.", "search": "Paths were searched with the potential PET-MAD (PET-MAD-S 1.6, learned from r²SCAN without spin), with D3(BJ) added. From 2 choices of reacting atoms it relaxed 153 poses with the bonds half made, tried to climb from 7 of them to saddles, and drove the bonds from 16 other starts, and found 18 paths, repeats included. 4 of the lowest paths were then tried in DFT. The record gives one that runs downhill from the gas if there is one, and otherwise the lowest, preferring those without side reactions. Each saddle has a negative curvature in DFT, and was followed down on both sides. A lower path, or another reaction altogether, may exist. Any barrier between the gas and the path's start wasn't searched for in DFT. Beside those counts, a second search from 23 new starts, with another learned potential, offered DFT two further paths. The lowest product was also sought by a second search, from new starts.", "clusters": "A value “on a cluster” is the slab's in ωB97M-V, plus the named method's less ωB97M-V's on H6ClFO3Si2, which is cut from each structure around the reacting atoms, with H on its 4 cut bonds. A gas is its own cluster. Those runs are the DFT code's, all-electron and scalar-relativistic, with the functionals in x2c-TZVPPall with added diffuse functions, and with no counterpoise correction. CCSD(T) is on restricted Hartree–Fock orbitals, with a frozen core and frozen natural orbitals, in x2c-TZVPPall, and MP2 adds the step to x2c-QZVPPall with diffuse functions, without extrapolating. Whatever the cluster leaves out, such as most of a molecule's binding by dispersion, stays the hybrid's. As a test of the cut, the change from r²SCAN+rVV10 to ωB97M-V in the reaction energy differs by 0.02 eV between cluster and slab, or 3% of that value. The lowest product has a cluster of its own, around its reacting atoms and any other changed bonds, which is cut from the surface before the step too. No test of that cut is given.", "zero_point_terms": "They are harmonic, from the vibrations of 9 atoms at and around the reacting bonds, with all the others held.", "warnings": "The optimiser's points go through the program's interface for dynamics, which can warn of a trajectory's energy whenever the search jumps to an unrelated structure. A real change of electronic state at a given structure shows against its single point, and is then listed as a doubt."}, "known_errors": ["Where 17 saddles from the same search were set against experiments, mostly for small molecules on silicon and metals, r²SCAN+rVV10's energy from the gas was off by 0.38 eV on average (70% of their mean size), and too low in 16. Against seven measured activation energies of eliminations from silanes, halodisilanes and germanes in the gas, r²SCAN+rVV10 with zero-point terms was off by 0.18 eV on average (8%), and missed our mark on the changes between like reactions (0.28 eV off, or about 100% of their mean size). On those molecules ωB97M-V (7%) and CCSD(T) (5%) met our marks. The highest step of one atom's removal didn't predict the measured activation energies of eight whole etches of Si and SiO₂, and missed our mark. Three of those, all by halogens or their atoms, had a stage for which no path to a stable product was found, and the other five were off by 0.8 eV on average (about 80%).", "In a random 44 steps with a whole barrier, a harder search from another seed moved that by a mean 0.04 eV (3%), and lowered no highest saddle by over 0.05 eV, but in two it found only a barrier 0.3 or 0.5 eV (5 or 48%) higher. Of eight with a partial or stray path, it lowered one by 1.05 eV (75% of those barriers' mean). Of 11 with no barrier, it gave a saddle in one. ", "Energies are electronic ones, extrapolated to no smearing, with no zero-point, thermal or entropy terms and no spin–orbit coupling. They hold for this slab and coverage, and the slab's size wasn't varied for this case."], "doubts": ["Some of these results are doubtful; see the notes after them."], "reacting_bonds": {"mechanism_searched": "The reacting Si atom gains Cl, and the O atom from which it parts gains H.", "site_and_mechanism": "directly", "bonds_to_form": ["Si85–Cl147", "O78–H148"], "bonds_to_break": ["Cl147–H148", "Si85–O78"]}, "outcome": "One saddle was found on the path.", "values": [{"quantity": "barrier, for a part of the step", "definition": "The energy of the saddle less that of the path's start.", "eV": {"r²SCAN+rVV10": 1.7, "CCSD(T) on a cluster": 1.83, "HSE06-D3(BJ)": 1.74, "rev-vdW-DF2": 1.7, "RPBE": 1.92, "ωB97M-V": 1.68, "r²SCAN+rVV10 on a finer k-mesh": 1.7}, "agreement": "The slab's 4 methods with dispersion span 0.06 eV, or 4% of r²SCAN+rVV10's value.", "zero_point_term_to_add_eV": {"r²SCAN+rVV10": 0.07}}, {"quantity": "saddle's energy from the gas, for a part of the step", "definition": "The energy of the saddle less that of the reactants apart. It's negative where the saddle lies below the gas's level.", "eV": {"r²SCAN+rVV10": 1.39, "CCSD(T) on a cluster": 1.62, "HSE06-D3(BJ)": 1.44, "rev-vdW-DF2": 1.43, "RPBE": 1.95, "ωB97M-V": 1.46, "r²SCAN+rVV10 on a finer k-mesh": 1.39}, "agreement": "The slab's 4 methods with dispersion agree on the sign, and span 0.07 eV, or 5% of r²SCAN+rVV10's value. RPBE, without dispersion, has the same sign as r²SCAN+rVV10.", "zero_point_term_to_add_eV": {"r²SCAN+rVV10": 0.13}}, {"quantity": "reverse barrier, for a part of the step", "definition": "The energy of the saddle less that of the path's end.", "eV": {"r²SCAN+rVV10": 0.66, "CCSD(T) on a cluster": 0.76, "HSE06-D3(BJ)": 0.65, "rev-vdW-DF2": 0.62, "RPBE": 0.75, "ωB97M-V": 0.68, "r²SCAN+rVV10 on a finer k-mesh": 0.66}, "agreement": "The slab's 4 methods with dispersion span 0.06 eV, or 9% of r²SCAN+rVV10's value.", "zero_point_term_to_add_eV": {"r²SCAN+rVV10": 0.0}}, {"quantity": "largest rise, for a part of the step", "definition": "Each method's own largest rise from one state to a later one, between the reactants and the products, among the states that it calculated. In r²SCAN+rVV10 it's from the path's start to the saddle.", "eV": {"r²SCAN+rVV10": 1.7, "CCSD(T) on a cluster": 1.83, "HSE06-D3(BJ)": 1.74, "rev-vdW-DF2": 1.7, "RPBE": 1.95, "ωB97M-V": 1.68, "r²SCAN+rVV10 on a finer k-mesh": 1.7}, "agreement": "The slab's 4 methods with dispersion span 0.06 eV, or 4% of r²SCAN+rVV10's value.", "zero_point_term_to_add_eV": {"r²SCAN+rVV10": 0.07}}, {"quantity": "adsorption energy", "definition": "The energy of the path's start less that of the reactants apart. It's negative where the gas binds, before it reacts. Only places near the reacting sites were searched.", "eV": {"r²SCAN+rVV10": -0.31, "CCSD(T) on a cluster": -0.21, "HSE06-D3(BJ)": -0.31, "rev-vdW-DF2": -0.27, "RPBE": 0.03, "ωB97M-V": -0.22, "r²SCAN+rVV10 on a finer k-mesh": -0.31}, "agreement": "The slab's 4 methods with dispersion agree on the sign, and span 0.09 eV, or 29% of r²SCAN+rVV10's value.", "zero_point_term_to_add_eV": {"r²SCAN+rVV10": 0.06}}, {"quantity": "reaction energy", "definition": "The energy of the path's end less that of the reactants apart. It's negative where the step releases energy. The product is the minimum in which this path ends, and may not be the lowest.", "eV": {"r²SCAN+rVV10": 0.73, "CCSD(T) on a cluster": 0.86, "HSE06-D3(BJ)": 0.79, "rev-vdW-DF2": 0.81, "RPBE": 1.2, "ωB97M-V": 0.78, "r²SCAN+rVV10 on a finer k-mesh": 0.73}, "agreement": "The slab's 4 methods with dispersion agree on the sign, and span 0.08 eV, or 11% of r²SCAN+rVV10's value. RPBE, without dispersion, has the same sign as r²SCAN+rVV10.", "zero_point_term_to_add_eV": {"r²SCAN+rVV10": 0.13}}, {"quantity": "reaction energy to the lowest product found", "definition": "The same equation's energy, to the lowest product of a separate search over sites and conformers, which a learned potential proposed and DFT relaxed. No path to that product was calculated. This case's series take this value. Its route or site: directly. In it O77 is bonded to H148 and Si70; Si85 is bonded to F146, O78, O138 and Cl147; Cl147 is bonded to Si85; H148 is bonded to O77.", "eV": {"r²SCAN+rVV10": 0.23, "CCSD(T) on a cluster": 0.37, "HSE06-D3(BJ)": 0.29, "rev-vdW-DF2": 0.31, "RPBE": 0.67, "ωB97M-V": 0.27, "r²SCAN+rVV10 on a finer k-mesh": 0.23}, "agreement": "The slab's 4 methods with dispersion agree on the sign, and span 0.08 eV, or 35% of r²SCAN+rVV10's value. RPBE, without dispersion, has the same sign as r²SCAN+rVV10."}], "notes": ["Where two minima follow each other on the path, the saddle between them wasn't located. They can differ in conformation or in bonding.", "No rate is given, since the barrier or the vibrations that were calculated don't support one."], "states": {"about": "All of these are r²SCAN+rVV10's, unless a key names another method. An atom's number is its place in the cell, and a bonded neighbour is any atom within about 1.3 times the sum of the covalent radii, which at a saddle can be a mere contact. Energies count from the surface before the step, with any arriving gas far away. An imaginary wavenumber is from DFT's curvature along a direction that the optimiser's model gave, so its size is a lower limit. Stiff vibrations are the harmonic ones above 1300 cm⁻¹, of the atoms around the reacting bonds alone. A slab's gap and edges are those of the whole thin slab at its k-points, surface states and underside included, so they aren't the material's own. Where a molecule has no bound empty level, its LUMO is a state of its box. The dipole is the whole cell's, and is positive where its positive end is on top.", "in_order": [{"state": "the surface before the step", "is": "a minimum", "lengths_Å": {"Si85–O78": 1.61}, "stiff_vibrations_per_cm": [3359], "bonded_neighbours_Å": {"O78": "Si85 1.61, Si66 1.62", "Si85": "F146 1.59, O138 1.61, O78 1.61, O77 1.61"}, "bader_charges_e": {"O78": -1.68, "Si85": 3.36}, "gap_eV": {"r²SCAN+rVV10": 6.28, "HSE06-D3(BJ)": 7.47}, "band_edges_from_the_vacuum_eV": {"r²SCAN+rVV10": {"highest_filled": -8.2, "lowest_empty": -1.92}, "HSE06-D3(BJ)": {"highest_filled": -9.13, "lowest_empty": -1.66}}, "dipole_e_Å": -0.08, "angles_deg": {"Si85–O78–Si66": 140}}, {"state": "the arriving gas", "is": "a molecule of HCl", "lengths_Å": {"Cl147–H148": 1.28}, "stiff_vibrations_per_cm": [2973], "bonded_neighbours_Å": {"Cl147": "H148 1.28", "H148": "Cl147 1.28"}, "bader_charges_e": {"Cl147": -0.29, "H148": 0.29}, "homo_lumo_gap_eV": {"r²SCAN+rVV10": 7.77, "HSE06-D3(BJ)": 8.29}}, {"state": "the path's start", "is": "a minimum", "energy_eV": -0.31, "lengths_Å": {"Si85–Cl147": 4.24, "O78–H148": 3.49, "Cl147–H148": 1.32, "Si85–O78": 1.61}, "stiff_vibrations_per_cm": [2402, 3366], "bonded_neighbours_Å": {"O78": "Si85 1.61, Si66 1.62", "Si85": "F146 1.59, O138 1.61, O78 1.61, O77 1.61", "Cl147": "H148 1.32", "H148": "Cl147 1.32"}, "bader_charges_e": {"O78": -1.68, "Si85": 3.36, "Cl147": -0.41, "H148": 0.41, "sum over the atoms from the gas": -0.01}, "gap_eV": {"r²SCAN+rVV10": 6.32, "HSE06-D3(BJ)": 7.51}, "dipole_e_Å": -0.15}, {"state": "intermediate 1", "is": "a minimum", "energy_eV": 1.34, "lengths_Å": {"Si85–Cl147": 2.36, "O78–H148": 0.99, "Cl147–H148": 2.43, "Si85–O78": 1.82}}, {"state": "the saddle", "is": "a saddle", "energy_eV": 1.39, "lengths_Å": {"Si85–Cl147": 2.28, "O78–H148": 0.99, "Cl147–H148": 2.54, "Si85–O78": 1.88}, "angles_deg": {"H148–Cl147–Si85": 58, "O78–Si85–Cl147": 81, "Cl147–H148–O78": 89, "Si85–O78–H148": 105}, "imaginary_wavenumber_per_cm": 58, "stiff_vibrations_per_cm": [1321, 3267, 3444], "bonded_neighbours_Å": {"O78": "H148 0.99, Si66 1.69, Si85 1.88", "Si85": "F146 1.60, O138 1.61, O77 1.69, O78 1.88, Cl147 2.28", "Cl147": "Si85 2.28", "H148": "O78 0.99"}, "bader_charges_e": {"O78": -1.53, "Si85": 3.3, "Cl147": -0.77, "H148": 0.65, "sum over the atoms from the gas": -0.11}, "gap_eV": {"r²SCAN+rVV10": 5.52, "HSE06-D3(BJ)": 6.49}, "dipole_e_Å": -0.29}, {"state": "the path's end", "is": "a minimum", "energy_eV": 0.73, "lengths_Å": {"Si85–Cl147": 2.03, "O78–H148": 0.96, "Cl147–H148": 3.72, "Si85–O78": 2.96}, "stiff_vibrations_per_cm": [3325, 3779], "bonded_neighbours_Å": {"O78": "H148 0.96, Si66 1.62", "Si85": "F146 1.58, O138 1.63, O77 1.63, Cl147 2.03", "Cl147": "Si85 2.03", "H148": "O78 0.96"}, "bader_charges_e": {"O78": -1.46, "Si85": 3.29, "Cl147": -0.76, "H148": 0.62, "sum over the atoms from the gas": -0.14}, "gap_eV": {"r²SCAN+rVV10": 6.27, "HSE06-D3(BJ)": 7.46}, "dipole_e_Å": -0.12}]}, "structures": {"about": "Positions in Å of the reacting groups and the atoms that hold them, with the vacuum along +z. The minima and saddles are r²SCAN+rVV10's. The slab is periodic in its plane, so two bonded atoms may be printed a cell apart.", "the path's start": "Si66 4.18 1.05 12.51; O77 1.55 -1.07 13.06; O78 3.76 0.14 13.78; Si85 2.56 -0.81 14.28; O138 3.30 -2.07 14.95; F146 1.73 -0.02 15.38; Cl147 3.60 1.95 17.33; H148 2.80 2.30 16.34", "the saddle": "Si66 4.18 0.93 12.40; O77 1.59 -0.98 13.14; O78 3.87 -0.30 13.52; Si85 2.40 -0.73 14.60; O138 2.98 -2.12 15.16; F146 1.10 -0.10 15.31; Cl147 3.60 0.48 16.11; H148 4.67 -0.55 14.05", "the path's end": "Si66 4.17 0.94 12.43; O77 1.28 -1.17 13.55; O78 3.94 -0.10 13.65; Si85 1.74 -1.47 15.09; O138 3.17 -2.23 15.13; F146 0.72 -2.38 15.89; Cl147 1.80 0.19 16.27; H148 3.85 -1.03 13.40"}, "notes_on_the_results": {"doubts": ["Cl147–H148 parted between the path's start and intermediate 1, where no saddle was located, so the saddles given are those of other parts of the step.", "Intermediate 1 lies 1.65 eV above the path's start. No path up to it was converged, so a higher saddle may lie there."]}, "run_times": ["r²SCAN+rVV10 relaxation, with the learned potential PET-MAD choosing the steps, 10 runs (146 to 148 atoms): 42 to 188 s each on 16 vCPUs (AMD EPYC, Intel Xeon).", "r²SCAN+rVV10 single point, with a search for lower electronic states, 16 runs (146 to 148 atoms): 48 to 172 s each on 16 vCPUs (AMD EPYC, Intel Xeon).", "search for the lowest product with the learned potential PET-MAD and D3(BJ) (148 atoms): 685 s on 16 vCPUs (AMD EPYC).", "search for the step's paths with the learned potential PET-MAD and D3(BJ) (148 atoms): 3,822 s on 16 vCPUs (AMD EPYC).", "starts for a second search with the learned potential PET-MAD and D3(BJ) (148 atoms): 587 s on 8 vCPUs (AMD EPYC).", "searches for saddles and their ends with a learned potential, and not DFT (148 atoms): 42 s on one shared H100.", "single points on a second search's paths with the learned potential PET-MAD and D3(BJ) (148 atoms): 93 s on 4 vCPUs (AMD EPYC).", "r²SCAN+rVV10 relaxation of a molecule in the DFT code, with the learned potential PET-MAD choosing the steps (2 atoms): 14 s on 8 vCPUs (AMD EPYC).", "r²SCAN+rVV10 single point of a molecule in the DFT code, with a search for lower electronic states, 2 runs (2 atoms): 14 s each on 8 vCPUs (AMD EPYC).", "r²SCAN+rVV10 search for saddles and their ends in the DFT code, with the learned potential PET-MAD choosing the steps (148 atoms): 978 s on 16 vCPUs (Intel Xeon).", "first guesses at the step's saddles with the learned potential PET-MAD and D3(BJ) (148 atoms): 487 s on 16 vCPUs (Intel Xeon).", "relaxations with a learned potential, and not DFT (148 atoms): 53 s on one shared H100.", "checks of the proposed structures with the learned potential PET-MAD and D3(BJ) (148 atoms): 18 s on 8 vCPUs (AMD EPYC).", "rev-vdW-DF2 single point, with a search for lower electronic states, 2 runs (146 to 148 atoms): 42 to 61 s each on 16 vCPUs (AMD EPYC).", "RPBE single point, with a search for lower electronic states, 2 runs (146 to 148 atoms): 30 to 38 s each on 16 vCPUs (AMD EPYC).", "HSE06-D3(BJ) single point, with a search for lower electronic states, 2 runs (146 to 148 atoms): 12 to 15 s each on one H200.", "ωB97M-V single point, with a search for lower electronic states, 2 runs (146 to 148 atoms): 24 to 25 s each on one H200.", "rev-vdW-DF2 single point of a molecule in the DFT code, with a search for lower electronic states (2 atoms): 11 s on 8 vCPUs (AMD EPYC).", "RPBE single point of a molecule in the DFT code, with a search for lower electronic states (2 atoms): 6 s on 8 vCPUs (AMD EPYC).", "HSE06-D3(BJ) single point of a molecule in the DFT code, with a search for lower electronic states (2 atoms): 11 s on 8 vCPUs (AMD EPYC).", "ωB97M-V single point of a molecule in the DFT code, with a search for lower electronic states (2 atoms): 27 s on 8 vCPUs (AMD EPYC).", "rev-vdW-DF2 single points on 3 structures in the DFT code, with a search for lower electronic states (148 atoms): 143 s on 16 vCPUs (Intel Xeon).", "RPBE single points on 3 structures in the DFT code, with a search for lower electronic states (148 atoms): 278 s on 16 vCPUs (Intel Xeon).", "HSE06-D3(BJ) single points on 3 structures in the DFT code, with a search for lower electronic states (148 atoms): 36 s on one H200.", "ωB97M-V single points on 3 structures in the DFT code, with a search for lower electronic states (148 atoms): 71 s on one H200.", "r²SCAN+rVV10 single points on 3 structures in the DFT code, with a search for lower electronic states (148 atoms): 411 s on 16 vCPUs (AMD EPYC).", "r²SCAN+rVV10 force constants by finite differences in the DFT code, 4 runs (146 to 148 atoms): 472 to 819 s each on 16 vCPUs (AMD EPYC, Intel Xeon).", "r²SCAN+rVV10 force constants by finite differences in the DFT code (2 atoms): 23 s on 8 vCPUs (AMD EPYC).", "single points of a molecule or a capped cluster in HSE06-D3(BJ), ωB97M-V, r²SCAN+rVV10, in a triple-zeta basis, in the DFT code, 7 runs (2 to 13 atoms): 3 to 15 s each on 8 vCPUs (AMD EPYC, AMD EPYC 9755).", "CCSD(T) of a molecule or a capped cluster in a triple-zeta basis, with MP2 in a quadruple-zeta one, in the DFT code, 6 runs (11 to 13 atoms): 16 to 43 s each on 16 vCPUs (AMD EPYC, AMD EPYC 9755, Intel Xeon).", "CCSD(T) of a molecule or a capped cluster in a triple-zeta basis, with MP2 in a quadruple-zeta one, in the DFT code (2 atoms): 3 s on 8 vCPUs (AMD EPYC)."]}